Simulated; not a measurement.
{"material": "amorphous Al₀.₆Si₀.₄O₁.₇ on InAs", "family": "amorphous insulators on silicon, germanium and other cubic channels", "design": {"channel": "InAs", "host": "Al", "guest": "Si", "share": 0.4, "nitrogen": 0}, "what": "one periodic stack of amorphous Al₀.₆Si₀.₄O₁.₇ and InAs(001), with two interfaces", "formula": "Al40In48As40O126Si27", "method": "A stack is periodic, with two abrupt interfaces on InAs(001), and has no native oxide, interlayer, hydrogen or fixed charge. Both of the channel's faces end in In. The insulator has just enough extra anions to take the electrons of the faces' cut bonds. The insulator was melted and quenched between the faces by the learned potential PET-MAD, with every mass set to 25 u, under restraints that keep the channel whole, its back bonds free of anions, the anions apart and the film unpolarised. Then r²SCAN relaxed it for up to about eight steps at one k-point, with the channel's inner planes held, and lined up the two sides by the potentials at their atoms. The insulator's edges are medians over 6 cells of the glass alone, which PET-MAD quenched and r²SCAN relaxed. They are from PBE0 with 1/ε∞ of exact exchange, in one snapshot of PET-MAD's zero-point and 300 K vibrations. The channel's edges are HSE06's at r²SCAN's lattice, with the valence edge raised as spin–orbit coupling raises r²SCAN's. The code is our DFT code, but for the channel's lattice and spin–orbit shift and the glass's ε∞, which are VASP's.", "check_against_measurements": {"summary": "This method failed its check, against internal photoemission from one group on 12 channels and photoemission from seven groups on silicon. Between channels, a change in the insulator's conduction edge over the channel's valence edge was 0.68 eV off (root mean square), where 0.5 was allowed and predicting no change gives 0.70. A change of insulator was 0.69 eV off for electrons, against 0.64, and 0.87 for holes, against 0.92. Without silica, both were about twice as far off as predicting no change. Against internal photoemission, the conduction edges of insulators other than silica lay 0.5 eV too low on silicon, on average, and 0.5 eV too high on germanium. Barriers for holes were 0.7 eV too high on average, and Al₂O₃'s and HfO₂'s on silicon 0.9 to 2.3 eV too high. Nine of the alloy channels weren't compared, SiGe among them. The channel's gap, which the barrier for electrons subtracts, is unchecked, as are the density, the permittivity and the bonds.", "properties": {}}, "caveats": ["The potential feels no long-range field, and it sets where the ions near the interface end up, and so the interface's dipole. Melting eight pairs again in r²SCAN moved their mean barriers by up to 0.7 eV, and the standard errors leave that out.", "A stack has a gap if r²SCAN gives it over 0.3 eV at its one k-point. The others are averaged in, and the mean is unsound if they are the majority.", "By our own rule, a cell is partly crystallised if its cations' strongest Bragg peak is over half a perfect crystal's. Glassy ones have 0.15 to 0.4 of it, and some lie between.", "The hybrid's gaps of these glasses can miss those of real films by about 2 eV either way. Silica's is 9.9 eV against a measured 8.9 (Afanas'ev and Stesmans, 2000)."], "against_photoemission": "This very pair wasn't compared. In the check's Al₂O₃ on InAs, the insulator's conduction edge over the channel's valence edge is 0.26 eV above one group's measured value, and the barrier for holes is 0.80 eV above what follows from that group's gap of the insulator. This design may miss by another amount.", "this_stack": {"electron_barrier_ev": 4.709, "hole_barrier_ev": 3.193, "r2scan_gap_at_one_k_point_ev": 1.298}, "mean_of_all_stacks": {"electron_barrier_ev": 4.294, "hole_barrier_ev": 3.61, "percent_with_a_gap": 100.0}, "partly_crystallised": false, "strongest_bragg_peak_of_the_cations": 0.157, "mean_atom_of_the_channel_faces": {"bonds_to_insulator_anions": 2.438, "bonds_to_insulator_cations": 0.5, "bonds_along_the_face": 0.0, "share_with_under_four_bonds": 0.062}, "largest_force_left_ev_angstrom": 0.3, "quench_ps": 13.8, "structure_from_learned_potential": {"lattice_angstrom": [[12.219, 0.0, 0.0], [0.0, 12.219, 0.0], [0.0, 0.0, 35.309]], "sites_fractional": [["In", 0.9529, 0.9879, 0.4343], ["In", 0.2921, 0.2676, 0.4317], ["In", 0.0459, 0.5198, 0.4312], ["In", 0.2692, 0.756, 0.4324], ["In", 0.5022, 0.9815, 0.4397], ["In", 0.7614, 0.2836, 0.4295], ["In", 0.4954, 0.5241, 0.4206], ["In", 0.7457, 0.7413, 0.4273], ["As", 0.1352, 0.365, 0.3901], ["As", 0.3876, 0.1155, 0.3917], ["As", 0.1194, 0.8827, 0.3971], ["As", 0.3704, 0.6437, 0.3789], ["As", 0.6233, 0.3853, 0.3865], ["As", 0.8623, 0.131, 0.3888], ["As", 0.6217, 0.8747, 0.3882], ["As", 0.8916, 0.6244, 0.3914], ["In", 0.0003, 0.2501, 0.3467], ["In", 0.2479, 0.0008, 0.3484], ["In", 0.0077, 0.7567, 0.3473], ["In", 0.247, 0.4971, 0.3451], ["In", 0.5001, 0.2473, 0.3456], ["In", 0.7458, 1.0, 0.3454], ["In", 0.5074, 0.7586, 0.3419], ["In", 0.7594, 0.5063, 0.3458], ["As", 0.125, 0.125, 0.3028], ["As", 0.375, 0.375, 0.3028], ["As", 0.125, 0.625, 0.3028], ["As", 0.375, 0.875, 0.3028], ["As", 0.625, 0.125, 0.3028], ["As", 0.875, 0.375, 0.3028], ["As", 0.625, 0.625, 0.3028], ["As", 0.875, 0.875, 0.3028], ["In", 0.0, 0.0, 0.2595], ["In", 0.25, 0.25, 0.2595], ["In", 0.0, 0.5, 0.2595], ["In", 0.25, 0.75, 0.2595], ["In", 0.5, 0.0, 0.2595], ["In", 0.75, 0.25, 0.2595], ["In", 0.5, 0.5, 0.2595], ["In", 0.75, 0.75, 0.2595], ["As", 0.125, 0.375, 0.2163], ["As", 0.375, 0.125, 0.2163], ["As", 0.125, 0.875, 0.2163], ["As", 0.375, 0.625, 0.2163], ["As", 0.625, 0.375, 0.2163], ["As", 0.875, 0.125, 0.2163], ["As", 0.625, 0.875, 0.2163], ["As", 0.875, 0.625, 0.2163], ["In", 0.0, 0.25, 0.173], ["In", 0.25, 0.0, 0.173], ["In", 0.0, 0.75, 0.173], ["In", 0.25, 0.5, 0.173], ["In", 0.5, 0.25, 0.173], ["In", 0.75, 0.0, 0.173], ["In", 0.5, 0.75, 0.173], ["In", 0.75, 0.5, 0.173], ["As", 0.125, 0.125, 0.1298], ["As", 0.375, 0.375, 0.1298], ["As", 0.125, 0.625, 0.1298], ["As", 0.375, 0.875, 0.1298], ["As", 0.625, 0.125, 0.1298], ["As", 0.875, 0.375, 0.1298], ["As", 0.625, 0.625, 0.1298], ["As", 0.875, 0.875, 0.1298], ["In", 0.9992, 0.9964, 0.0861], ["In", 0.2499, 0.2534, 0.0889], ["In", 0.9955, 0.5048, 0.085], ["In", 0.2467, 0.7503, 0.0871], ["In", 0.5037, 0.0011, 0.088], ["In", 0.737, 0.2629, 0.086], ["In", 0.5019, 0.4993, 0.0849], ["In", 0.7501, 0.756, 0.0828], ["As", 0.1219, 0.3681, 0.047], ["As", 0.3543, 0.1057, 0.0505], ["As", 0.1249, 0.8736, 0.0425], ["As", 0.3632, 0.6191, 0.0451], ["As", 0.6037, 0.3651, 0.039], ["As", 0.847, 0.1093, 0.0484], ["As", 0.6099, 0.876, 0.0412], ["As", 0.8825, 0.6377, 0.0384], ["In", 0.9883, 0.2209, 0.0134], ["In", 0.274, 0.9571, 0.9963], ["In", 0.0191, 0.7575, 0.9907], ["In", 0.2213, 0.514, 0.0014], ["In", 0.4379, 0.1864, 0.9911], ["In", 0.7061, 0.0197, 0.997], ["In", 0.4344, 0.785, 0.0023], ["In", 0.7488, 0.4917, 0.0072], ["O", 0.2519, 0.7267, 0.6666], ["O", 0.8729, 0.0565, 0.4889], ["O", 0.8789, 0.4072, 0.9273], ["O", 0.9032, 0.7855, 0.7427], ["O", 0.6671, 0.8018, 0.6001], ["Al", 0.5306, 0.0118, 0.7889], ["Al", 0.0346, 0.1987, 0.9212], ["O", 0.1568, 0.5433, 0.8994], ["O", 0.8663, 0.6544, 0.8915], ["Al", 0.1822, 0.9065, 0.6086], ["O", 0.5025, 0.8939, 0.761], ["O", 0.6386, 0.5992, 0.5778], ["O", 0.1191, 0.6459, 0.53], ["O", 0.7654, 0.8828, 0.531], ["Al", 0.1548, 0.3991, 0.6022], ["Si", 0.7778, 0.064, 0.807], ["O", 0.5588, 0.0677, 0.9001], ["O", 0.3057, 0.9069, 0.7098], ["Si", 0.0816, 0.8897, 0.9097], ["O", 0.9691, 0.9601, 0.7046], ["Si", 0.3261, 0.3665, 0.8415], ["O", 0.0614, 0.893, 0.7947], ["Al", 0.9181, 0.4121, 0.7299], ["O", 0.4453, 0.4924, 0.5714], ["Al", 0.3514, 0.0689, 0.5107], ["O", 0.7558, 0.4607, 0.8758], ["O", 0.7479, 0.8842, 0.7049], ["O", 0.4068, 0.0751, 0.7688], ["Al", 0.9526, 0.6669, 0.8537], ["Si", 0.0344, 0.5028, 0.6562], ["O", 0.8942, 0.38, 0.4467], ["O", 0.633, 0.1359, 0.5415], ["O", 0.9405, 0.2832, 0.5123], ["Si", 0.4059, 0.8227, 0.5106], ["O", 0.5556, 0.7159, 0.9748], ["Al", 0.632, 0.3272, 0.6122], ["O", 0.113, 0.7979, 0.7178], ["Al", 0.4182, 0.9776, 0.7279], ["O", 0.2909, 0.3685, 0.5997], ["Si", 0.1173, 0.5141, 0.526], ["O", 0.6462, 0.7507, 0.8365], ["Al", 0.3937, 0.9941, 0.5808], ["O", 0.5883, 0.6464, 0.6476], ["O", 0.1389, 0.9098, 0.6582], ["Al", 0.679, 0.3875, 0.5138], ["Al", 0.8021, 0.112, 0.6268], ["Al", 0.7474, 0.696, 0.809], ["O", 0.9879, 0.6072, 0.6333], ["Al", 0.9279, 0.8567, 0.7904], ["O", 0.6965, 0.7595, 0.7662], ["O", 0.9035, 0.1999, 0.8995], ["O", 0.5134, 0.0485, 0.7013], ["O", 0.1716, 0.9458, 0.9378], ["O", 0.9627, 0.9493, 0.9119], ["Si", 0.6686, 0.6782, 0.6136], ["O", 0.1633, 0.5062, 0.6431], ["O", 0.9985, 0.0972, 0.9618], ["O", 0.4728, 0.2738, 0.9415], ["O", 0.5175, 0.0396, 0.5961], ["O", 0.8951, 0.8028, 0.5987], ["Al", 0.9676, 0.1507, 0.5027], ["O", 0.4147, 0.9433, 0.5321], ["O", 0.4643, 0.6613, 0.7859], ["Al", 0.2696, 0.6145, 0.6367], ["Al", 0.6025, 0.1417, 0.4947], ["O", 0.7039, 0.2337, 0.9058], ["O", 0.8042, 0.4475, 0.5105], ["O", 0.8616, 0.3305, 0.8391], ["O", 0.626, 0.6369, 0.4498], ["O", 0.7933, 0.0356, 0.9424], ["O", 0.036, 0.2902, 0.9619], ["O", 0.6553, 0.0732, 0.7894], ["Si", 0.9573, 0.4014, 0.9626], ["O", 0.7735, 0.0595, 0.8528], ["Al", 0.5366, 0.7516, 0.7602], ["O", 0.6692, 0.1871, 0.6124], ["Al", 0.1481, 0.2513, 0.8558], ["Si", 0.56, 0.7321, 0.8698], ["O", 0.0571, 0.1207, 0.461], ["O", 0.6303, 0.6626, 0.9027], ["O", 0.6536, 0.0245, 0.471], ["O", 0.2279, 0.4669, 0.5077], ["O", 0.8522, 0.1674, 0.7921], ["O", 0.0438, 0.1687, 0.6631], ["O", 0.0948, 0.6899, 0.8503], ["O", 0.0161, 0.4863, 0.493], ["O", 0.4745, 0.5088, 0.9445], ["Si", 0.7671, 0.7723, 0.7269], ["O", 0.611, 0.4945, 0.7011], ["O", 0.4962, 0.3467, 0.6219], ["O", 0.9322, 0.7722, 0.6711], ["O", 0.5383, 0.7049, 0.7144], ["O", 0.2963, 0.7603, 0.524], ["O", 0.0856, 0.4555, 0.5643], ["Al", 0.788, 0.1118, 0.8972], ["Si", 0.2028, 0.7206, 0.5556], ["O", 0.5194, 0.857, 0.8824], ["O", 0.9121, 0.899, 0.9843], ["O", 0.9831, 0.5255, 0.8401], ["Al", 0.4002, 0.3989, 0.9309], ["O", 0.8889, 0.3859, 0.0016], ["O", 0.3202, 0.9185, 0.6108], ["Si", 0.4008, 0.4318, 0.6114], ["O", 0.3035, 0.2311, 0.8333], ["O", 0.1528, 0.1398, 0.8954], ["O", 0.1387, 0.8244, 0.5723], ["O", 0.0582, 0.767, 0.9276], ["O", 0.2579, 0.74, 0.8946], ["O", 0.1961, 0.6019, 0.4468], ["Si", 0.2273, 0.7231, 0.8508], ["O", 0.8926, 0.2128, 0.6112], ["O", 0.7887, 0.6429, 0.6288], ["Si", 0.9333, 0.2637, 0.806], ["O", 0.4167, 0.6007, 0.4708], ["Si", 0.9891, 0.8274, 0.7075], ["O", 0.2382, 0.0023, 0.4883], ["O", 0.3802, 0.5277, 0.6415], ["O", 0.1106, 0.2508, 0.5968], ["O", 0.9525, 0.3544, 0.7724], ["Al", 0.0407, 0.0263, 0.6526], ["Al", 0.6141, 0.1379, 0.6922], ["O", 0.6606, 0.2744, 0.4824], ["Al", 0.8431, 0.4746, 0.8346], ["O", 0.459, 0.6524, 0.8617], ["Al", 0.1697, 0.6697, 0.925], ["Al", 0.8325, 0.9819, 0.6856], ["Si", 0.4771, 0.9832, 0.8793], ["O", 0.3033, 0.1012, 0.5589], ["O", 0.6128, 0.2752, 0.6983], ["Al", 0.2503, 0.0572, 0.919], ["Si", 0.9197, 0.9924, 0.9526], ["O", 0.3531, 0.3743, 0.8856], ["O", 0.0455, 0.2211, 0.8239], ["O", 0.2534, 0.8226, 0.8224], ["Si", 0.9122, 0.3969, 0.4922], ["O", 0.1137, 0.9076, 0.8665], ["O", 0.0136, 0.3807, 0.636], ["Si", 0.1596, 0.9197, 0.8229], ["O", 0.2529, 0.2056, 0.4857], ["O", 0.7448, 0.0948, 0.6759], ["O", 0.3947, 0.8522, 0.4641], ["O", 0.8325, 0.9563, 0.7895], ["Si", 0.6156, 0.6238, 0.6918], ["Al", 0.1321, 0.5289, 0.8487], ["O", 0.7093, 0.5481, 0.9534], ["O", 0.2621, 0.6045, 0.8318], ["Al", 0.8161, 0.3282, 0.8913], ["O", 0.7442, 0.6626, 0.7034], ["O", 0.0932, 0.325, 0.8964], ["O", 0.1796, 0.6634, 0.975], ["O", 0.5854, 0.5091, 0.5134], ["O", 0.0014, 0.488, 0.7], ["O", 0.1929, 0.3967, 0.8372], ["O", 0.0924, 0.1209, 0.5291], ["Si", 0.6311, 0.0872, 0.5831], ["Al", 0.5732, 0.6064, 0.946], ["Al", 0.2988, 0.5185, 0.47], ["O", 0.4638, 0.1142, 0.4838], ["Al", 0.1484, 0.4234, 0.9267], ["O", 0.3041, 0.0985, 0.9634], ["Si", 0.2151, 0.8336, 0.689], ["O", 0.7134, 0.3901, 0.645], ["Al", 0.7578, 0.5769, 0.9062], ["Al", 0.5438, 0.6373, 0.4902], ["O", 0.8313, 0.8721, 0.4528], ["Si", 0.9018, 0.7098, 0.6307], ["O", 0.2549, 0.6502, 0.5892], ["Al", 0.582, 0.1847, 0.9272], ["O", 0.7925, 0.3839, 0.7145], ["O", 0.2683, 0.4104, 0.9551], ["Si", 0.6818, 0.3861, 0.6896], ["O", 0.6382, 0.3834, 0.5635], ["Si", 0.1633, 0.1086, 0.488], ["Si", 0.5693, 0.5033, 0.5602], ["O", 0.2168, 0.0345, 0.8163], ["O", 0.7407, 0.0128, 0.5934], ["O", 0.0559, 0.4897, 0.9614], ["O", 0.5162, 0.7529, 0.5166], ["Si", 0.0079, 0.2471, 0.6285], ["O", 0.3539, 0.0025, 0.8928], ["O", 0.8991, 0.0073, 0.6416], ["O", 0.5968, 0.1312, 0.9745], ["O", 0.8834, 0.7496, 0.8197], ["Al", 0.1643, 0.1322, 0.5739], ["Al", 0.3406, 0.0983, 0.8131], ["O", 0.7777, 0.56, 0.8042], ["Al", 0.41, 0.5855, 0.821], ["O", 0.3651, 0.4144, 0.4431], ["Al", 0.7717, 0.9524, 0.4901], ["Al", 0.7768, 0.8693, 0.579], ["O", 0.4048, 0.4405, 0.8167], ["O", 0.1115, 0.0345, 0.6051], ["O", 0.4628, 0.0246, 0.8339]]}, "structure_after_r2scan": {"lattice_angstrom": [[12.219, 0.0, 0.0], [0.0, 12.219, 0.0], [0.0, 0.0, 35.309]], "sites_fractional": [["In", 0.9591, 0.9758, 0.4353], ["In", 0.2915, 0.2632, 0.4278], ["In", 0.0453, 0.5093, 0.4318], ["In", 0.2722, 0.745, 0.4343], ["In", 0.5069, 0.9712, 0.4407], ["In", 0.7656, 0.2749, 0.4298], ["In", 0.4971, 0.5178, 0.4191], ["In", 0.7478, 0.731, 0.4276], ["As", 0.1344, 0.3617, 0.3881], ["As", 0.3931, 0.1082, 0.3917], ["As", 0.1242, 0.8743, 0.3977], ["As", 0.3717, 0.6406, 0.3788], ["As", 0.6274, 0.3784, 0.3867], ["As", 0.8672, 0.1225, 0.3901], ["As", 0.6251, 0.868, 0.3887], ["As", 0.8942, 0.6174, 0.3912], ["In", 0.997, 0.2463, 0.3468], ["In", 0.2481, 0.9988, 0.3492], ["In", 0.0071, 0.7545, 0.3479], ["In", 0.2464, 0.4966, 0.3451], ["In", 0.4996, 0.2453, 0.346], ["In", 0.7454, 0.999, 0.3462], ["In", 0.5071, 0.7582, 0.3421], ["In", 0.7582, 0.5041, 0.3461], ["As", 0.125, 0.125, 0.3028], ["As", 0.375, 0.375, 0.3028], ["As", 0.125, 0.625, 0.3028], ["As", 0.375, 0.875, 0.3028], ["As", 0.625, 0.125, 0.3028], ["As", 0.875, 0.375, 0.3028], ["As", 0.625, 0.625, 0.3028], ["As", 0.875, 0.875, 0.3028], ["In", 0.0, 0.0, 0.2595], ["In", 0.25, 0.25, 0.2595], ["In", 0.0, 0.5, 0.2595], ["In", 0.25, 0.75, 0.2595], ["In", 0.5, 0.0, 0.2595], ["In", 0.75, 0.25, 0.2595], ["In", 0.5, 0.5, 0.2595], ["In", 0.75, 0.75, 0.2595], ["As", 0.125, 0.375, 0.2163], ["As", 0.375, 0.125, 0.2163], ["As", 0.125, 0.875, 0.2163], ["As", 0.375, 0.625, 0.2163], ["As", 0.625, 0.375, 0.2163], ["As", 0.875, 0.125, 0.2163], ["As", 0.625, 0.875, 0.2163], ["As", 0.875, 0.625, 0.2163], ["In", 0.0, 0.25, 0.173], ["In", 0.25, 0.0, 0.173], ["In", 0.0, 0.75, 0.173], ["In", 0.25, 0.5, 0.173], ["In", 0.5, 0.25, 0.173], ["In", 0.75, 0.0, 0.173], ["In", 0.5, 0.75, 0.173], ["In", 0.75, 0.5, 0.173], ["As", 0.125, 0.125, 0.1298], ["As", 0.375, 0.375, 0.1298], ["As", 0.125, 0.625, 0.1298], ["As", 0.375, 0.875, 0.1298], ["As", 0.625, 0.125, 0.1298], ["As", 0.875, 0.375, 0.1298], ["As", 0.625, 0.625, 0.1298], ["As", 0.875, 0.875, 0.1298], ["In", 0.0002, 0.9938, 0.0859], ["In", 0.2557, 0.2483, 0.0889], ["In", 0.993, 0.508, 0.0865], ["In", 0.2514, 0.7492, 0.0871], ["In", 0.4963, 0.0053, 0.0875], ["In", 0.7366, 0.2608, 0.0859], ["In", 0.5092, 0.4895, 0.0855], ["In", 0.7561, 0.7502, 0.0846], ["As", 0.1286, 0.3762, 0.0505], ["As", 0.3448, 0.1006, 0.0457], ["As", 0.1175, 0.8596, 0.0413], ["As", 0.3588, 0.6038, 0.0467], ["As", 0.6067, 0.3591, 0.0364], ["As", 0.8497, 0.1079, 0.0472], ["As", 0.624, 0.8839, 0.0443], ["As", 0.8817, 0.6322, 0.0377], ["In", 0.9854, 0.2446, 0.0212], ["In", 0.1858, 0.0004, 0.9919], ["In", 0.0217, 0.736, 0.9873], ["In", 0.22, 0.4998, 0.998], ["In", 0.4312, 0.1688, 0.9846], ["In", 0.7149, 0.0197, 0.9949], ["In", 0.4932, 0.7369, 0.0167], ["In", 0.7575, 0.4822, 0.005], ["O", 0.2588, 0.7103, 0.6653], ["O", 0.883, 0.0373, 0.4906], ["O", 0.8945, 0.3958, 0.9231], ["O", 0.9091, 0.7675, 0.7407], ["O", 0.6737, 0.7875, 0.6014], ["Al", 0.5368, 0.9953, 0.7876], ["Al", 0.0466, 0.1771, 0.921], ["O", 0.1641, 0.5271, 0.8956], ["O", 0.8752, 0.6384, 0.8887], ["Al", 0.1893, 0.8901, 0.6085], ["O", 0.5086, 0.8761, 0.7604], ["O", 0.6443, 0.588, 0.5762], ["O", 0.123, 0.6289, 0.5305], ["O", 0.7657, 0.8662, 0.5308], ["Al", 0.1624, 0.3813, 0.6023], ["Si", 0.7847, 0.0476, 0.8054], ["O", 0.5705, 0.0506, 0.8981], ["O", 0.3122, 0.8896, 0.7094], ["Si", 0.0826, 0.8695, 0.9053], ["O", 0.9767, 0.9418, 0.7035], ["Si", 0.3232, 0.3519, 0.8425], ["O", 0.0684, 0.8796, 0.7901], ["Al", 0.9253, 0.3983, 0.7294], ["O", 0.4525, 0.4765, 0.5721], ["Al", 0.362, 0.0468, 0.5128], ["O", 0.7622, 0.443, 0.8738], ["O", 0.7548, 0.8665, 0.7028], ["O", 0.4128, 0.0586, 0.7679], ["Al", 0.9587, 0.65, 0.8504], ["Si", 0.0406, 0.4865, 0.6555], ["O", 0.8993, 0.3725, 0.446], ["O", 0.6418, 0.1241, 0.5418], ["O", 0.9381, 0.2671, 0.5106], ["Si", 0.4112, 0.8044, 0.5113], ["O", 0.5613, 0.709, 0.9682], ["Al", 0.6389, 0.3118, 0.6128], ["O", 0.1193, 0.7777, 0.7165], ["Al", 0.4252, 0.9606, 0.7271], ["O", 0.2983, 0.3511, 0.5991], ["Si", 0.1231, 0.497, 0.5262], ["O", 0.6522, 0.734, 0.8332], ["Al", 0.4012, 0.9778, 0.5826], ["O", 0.5956, 0.6248, 0.6466], ["O", 0.146, 0.8936, 0.6579], ["Al", 0.6839, 0.3734, 0.5145], ["Al", 0.8097, 0.0963, 0.6267], ["Al", 0.7548, 0.6791, 0.8064], ["O", 0.9951, 0.5896, 0.6316], ["Al", 0.9347, 0.8409, 0.7878], ["O", 0.703, 0.7418, 0.7639], ["O", 0.9168, 0.1821, 0.8986], ["O", 0.5205, 0.0322, 0.7007], ["O", 0.1776, 0.9205, 0.9329], ["O", 0.965, 0.9309, 0.9094], ["Si", 0.6754, 0.6623, 0.6131], ["O", 0.1696, 0.4889, 0.6424], ["O", 0.0286, 0.06, 0.962], ["O", 0.4782, 0.2558, 0.9353], ["O", 0.5256, 0.0255, 0.5956], ["O", 0.9014, 0.7853, 0.5968], ["Al", 0.9749, 0.1357, 0.5032], ["O", 0.4192, 0.9234, 0.5338], ["O", 0.4743, 0.6394, 0.7845], ["Al", 0.2762, 0.5966, 0.6363], ["Al", 0.6095, 0.1291, 0.4952], ["O", 0.7164, 0.2171, 0.9046], ["O", 0.8075, 0.4359, 0.5096], ["O", 0.8706, 0.3124, 0.838], ["O", 0.6277, 0.6255, 0.4494], ["O", 0.8094, 0.0277, 0.9428], ["O", 0.0218, 0.2574, 0.963], ["O", 0.6618, 0.0561, 0.788], ["Si", 0.9739, 0.3823, 0.9579], ["O", 0.7829, 0.0444, 0.8513], ["Al", 0.5435, 0.7335, 0.7591], ["O", 0.6778, 0.1721, 0.6125], ["Al", 0.1524, 0.2243, 0.8546], ["Si", 0.5687, 0.7165, 0.8672], ["O", 0.0614, 0.1094, 0.4609], ["O", 0.6419, 0.6471, 0.8991], ["O", 0.6613, 0.0135, 0.4709], ["O", 0.2338, 0.4542, 0.507], ["O", 0.8571, 0.1517, 0.7899], ["O", 0.0504, 0.1508, 0.6631], ["O", 0.1009, 0.6707, 0.8458], ["O", 0.0216, 0.4701, 0.4935], ["O", 0.4929, 0.4919, 0.9404], ["Si", 0.7735, 0.7548, 0.7248], ["O", 0.6162, 0.4774, 0.7018], ["O", 0.5027, 0.3284, 0.622], ["O", 0.9402, 0.7548, 0.6692], ["O", 0.5449, 0.6888, 0.7131], ["O", 0.2994, 0.7428, 0.5229], ["O", 0.0929, 0.4355, 0.5641], ["Al", 0.8019, 0.0958, 0.8956], ["Si", 0.2085, 0.7024, 0.5557], ["O", 0.5309, 0.8413, 0.88], ["O", 0.9172, 0.8758, 0.9818], ["O", 0.9874, 0.5083, 0.8373], ["Al", 0.4128, 0.3851, 0.9297], ["O", 0.9043, 0.3917, 0.9976], ["O", 0.3272, 0.9008, 0.6115], ["Si", 0.4076, 0.4141, 0.6116], ["O", 0.3082, 0.2147, 0.8355], ["O", 0.1516, 0.1098, 0.8907], ["O", 0.1468, 0.8072, 0.5724], ["O", 0.059, 0.7473, 0.9229], ["O", 0.2606, 0.7248, 0.8911], ["O", 0.1967, 0.5913, 0.4464], ["Si", 0.233, 0.7059, 0.8471], ["O", 0.9006, 0.1961, 0.6108], ["O", 0.7961, 0.6251, 0.627], ["Si", 0.9401, 0.2458, 0.8042], ["O", 0.419, 0.5897, 0.4704], ["Si", 0.996, 0.809, 0.7059], ["O", 0.2496, 0.0063, 0.4857], ["O", 0.3859, 0.5091, 0.6419], ["O", 0.1189, 0.234, 0.5976], ["O", 0.9599, 0.3377, 0.7712], ["Al", 0.047, 0.0089, 0.6526], ["Al", 0.6223, 0.121, 0.6924], ["O", 0.6652, 0.2621, 0.4823], ["Al", 0.8487, 0.4561, 0.8324], ["O", 0.4655, 0.6386, 0.8604], ["Al", 0.1724, 0.6534, 0.9211], ["Al", 0.8397, 0.9655, 0.685], ["Si", 0.4883, 0.9667, 0.8775], ["O", 0.311, 0.0841, 0.5595], ["O", 0.6204, 0.2581, 0.6985], ["Al", 0.2539, 0.0332, 0.9134], ["Si", 0.9312, 0.9716, 0.9515], ["O", 0.3278, 0.3692, 0.889], ["O", 0.0514, 0.2003, 0.8218], ["O", 0.258, 0.8064, 0.819], ["Si", 0.9157, 0.3839, 0.492], ["O", 0.112, 0.8878, 0.8619], ["O", 0.0193, 0.3636, 0.6363], ["Si", 0.1646, 0.9037, 0.8194], ["O", 0.2449, 0.2182, 0.4815], ["O", 0.7524, 0.0788, 0.6758], ["O", 0.4005, 0.8401, 0.4654], ["O", 0.8391, 0.94, 0.7876], ["Si", 0.6217, 0.6059, 0.691], ["Al", 0.1357, 0.5136, 0.845], ["O", 0.7211, 0.538, 0.9512], ["O", 0.2702, 0.5877, 0.8287], ["Al", 0.8274, 0.3119, 0.8894], ["O", 0.751, 0.645, 0.7013], ["O", 0.1118, 0.2975, 0.8981], ["O", 0.1765, 0.6476, 0.9716], ["O", 0.5885, 0.4926, 0.5134], ["O", 0.0076, 0.4748, 0.6995], ["O", 0.1926, 0.3797, 0.8346], ["O", 0.1036, 0.1153, 0.5285], ["Si", 0.6396, 0.0732, 0.5831], ["Al", 0.5856, 0.5942, 0.9421], ["Al", 0.3009, 0.5071, 0.4689], ["O", 0.4697, 0.0987, 0.4856], ["Al", 0.1859, 0.4024, 0.9199], ["O", 0.2883, 0.0945, 0.9576], ["Si", 0.2218, 0.816, 0.6883], ["O", 0.7194, 0.3756, 0.6455], ["Al", 0.7684, 0.5601, 0.9035], ["Al", 0.5472, 0.6203, 0.4904], ["O", 0.8346, 0.8605, 0.4523], ["Si", 0.909, 0.6923, 0.629], ["O", 0.263, 0.6312, 0.5885], ["Al", 0.5918, 0.1691, 0.924], ["O", 0.8, 0.369, 0.7144], ["O", 0.2893, 0.3951, 0.957], ["Si", 0.6882, 0.37, 0.69], ["O", 0.646, 0.3701, 0.5642], ["Si", 0.172, 0.1114, 0.4865], ["Si", 0.5757, 0.4887, 0.5605], ["O", 0.2244, 0.0186, 0.8155], ["O", 0.7483, 0.998, 0.5928], ["O", 0.0847, 0.4534, 0.9568], ["O", 0.5209, 0.7349, 0.5174], ["Si", 0.0151, 0.2302, 0.6288], ["O", 0.3658, 0.9839, 0.8918], ["O", 0.9058, 0.9908, 0.6409], ["O", 0.5958, 0.1174, 0.972], ["O", 0.8902, 0.7338, 0.817], ["Al", 0.1717, 0.1168, 0.5741], ["Al", 0.3479, 0.0828, 0.8123], ["O", 0.7858, 0.5431, 0.8018], ["Al", 0.4183, 0.5677, 0.8204], ["O", 0.3659, 0.4092, 0.439], ["Al", 0.7774, 0.9386, 0.4906], ["Al", 0.782, 0.8536, 0.5788], ["O", 0.4132, 0.4214, 0.8213], ["O", 0.118, 0.0171, 0.6043], ["O", 0.4705, 0.0098, 0.8327]]}, "definitions": "The barrier for holes is the channel's valence edge less the insulator's, and that for electrons is the insulator's conduction edge less the channel's. By our own rule, the glass's valence edge passes over one filled level for every 20 anions, which in oxides usually puts it 0.2 to 0.7 eV under the highest, and with nitrogen can put it further. Its conduction edge passes over up to as many empty levels that are spread over fewer than ten atoms.", "run_times": ["r²SCAN and HSE06 on the channel's crystal in our DFT code (8 atoms): 52 s on 16 vCPUs (AMD EPYC).", "melt, quench and vibrations of the glass with PET-MAD, 6 runs (116 atoms): 2,317 to 2,415 s each on 4 vCPUs (AMD EPYC).", "r²SCAN relaxation of the glass in our DFT code, 6 runs (116 atoms): 118 to 211 s each on 16 vCPUs (AMD EPYC, Intel Xeon).", "levels of the glass in our DFT code, once with HSE06 and twice with dielectric-dependent PBE0, 6 runs (116 atoms): 167 to 314 s each on 16 vCPUs (AMD EPYC, Intel Xeon).", "melt and quench of the insulator on the channel with PET-MAD, 10 runs (281 atoms): 688 to 1,924 s each on 16 vCPUs (AMD EPYC, Intel Xeon).", "r²SCAN relaxation of the stack in our DFT code, 10 runs (281 atoms): 250 to 526 s each on 16 vCPUs (AMD EPYC, Intel Xeon)."]}